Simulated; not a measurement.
{"formula": "SrZnTeO5", "space_group": "C2/c", "property": "dielectric response", "method": {"name": "r²SCAN perturbation theory, at 0 K", "program": "dft", "known_error": "In our tests against measurements, in r²SCAN, electronic permittivities of main-group and closed-shell compounds were typically 4% too high (65 crystals), and static ones under 20 were 4% off (85, mostly measured at room temperature)."}, "notes": ["The indices and the reflectance, at normal incidence, hold well below the gap and above the vibrations, and the polarisability is by Clausius and Mossotti's relation. A single permittivity is a mean over directions, and the single index and the reflectance follow from the mean electronic permittivity. The principal indices are listed lowest first, and the birefringence is their spread.", "Tensors have x along a and y in the plane of a and b, and a Born tensor is that of the atom at its site's listed position, with a row for each direction of the field. An element's sites are numbered in the structure's order.", "The listed frequencies are harmonic, at Γ and transverse, with each degenerate set given once. Stability away from Γ wasn't calculated.", "The values leave out spin–orbit coupling.", "The remaining notes are on the crystal's structure and ground state.", "The gap of an oxide of Zn, Cd, In or tetravalent Sn in r²SCAN is often half the real one."], "structure": {"cell": {"a": 6.773, "b": 9.397, "c": 7.418, "beta": 113.18}, "sites": [["Sr", "4e", 0, 0.334, 0.25], ["Zn", "4e", 0, 0.6911, 0.25], ["Te", "4a", 0, 0, 0], ["O", "4e", 0, 0.0655, 0.25], ["O", "8f", 0.094, 0.1902, 0.586], ["O", "8f", 0.206, 0.4464, 0.9222]], "relaxed_in": "r²SCAN", "starting_structure": "a calculated one from the Alexandria database"}, "values": {"static_permittivity": 11.6, "electronic_permittivity": 3.61, "ionic_permittivity": 7.96, "refractive_index": 1.9, "principal_refractive_indices": [1.868, 1.909, 1.922], "birefringence": 0.054, "reflectance_below_the_gap": 0.096, "electronic_polarisability_Å3_per_formula_unit": 12.0, "static_permittivity_tensor": [[12.8, 0, -3.1], [0, 8.47, 0], [-3.1, 0, 13.5]], "electronic_permittivity_tensor": [[3.53, 0, 0.08], [0, 3.64, 0], [0.08, 0, 3.65]], "born_charges_e": [{"site": "Sr", "mean": 2.52, "tensor": [[2.55, 0, 0.3], [0, 2.69, 0], [0.31, 0, 2.33]]}, {"site": "Zn", "mean": 2.19, "tensor": [[2.02, 0, 0.31], [0, 2.46, 0], [-0.04, 0, 2.09]]}, {"site": "Te", "mean": 5.2, "tensor": [[4.95, -0.09, -0.62], [0.22, 4.71, -0.03], [-0.06, 0.49, 5.93]]}, {"site": "O1", "mean": -2.17, "tensor": [[-1.54, 0, 0.91], [0, -1.61, 0], [0.91, 0, -3.35]]}, {"site": "O2", "mean": -1.94, "tensor": [[-1.67, 0.09, 0.06], [-0.02, -2.33, -0.34], [-0.03, -0.38, -1.82]]}, {"site": "O3", "mean": -1.93, "tensor": [[-2.32, -0.33, -0.51], [-0.41, -1.79, -0.17], [-0.53, -0.19, -1.67]]}], "infrared_active_frequencies_cm-1": [65, 123, 143, 163, 178, 200, 207, 214, 246, 287, 289, 329, 349, 387, 395, 420, 439, 464, 473, 636, 653, 659, 724, 740], "permittivity_that_each_adds": [2.39, 0.14, 0.0, 0.04, 0.54, 0.03, 0.35, 0.68, 0.06, 0.73, 0.87, 0.08, 0.2, 0.0, 0.22, 0.01, 0.57, 0.11, 0.19, 0.14, 0.23, 0.3, 0.08, 0.01], "other_optical_frequencies_cm-1": [53, 62, 124, 137, 179, 181, 216, 233, 234, 315, 358, 373, 399, 451, 479, 510, 605, 621, 628, 740, 792], "highest_polar_longitudinal_frequency_cm-1": 781}, "ground_state": {"method": "r²SCAN", "program": "dft", "energy_above_hull_meV_per_atom": 5, "magnetic_order": "none"}, "notes_on_the_results": {"notes": ["Of the 7.96 that the ions add to the mean permittivity, 2.39 comes from the vibration at 65 cm⁻¹ (kinetic energy 67% Sr, 20% Te and 12% O), 0.87 from that at 289 cm⁻¹ (84% O) and 0.73 from that at 287 cm⁻¹ (77% O and 20% Te). The polar vibrations' mean frequency, weighted by what each adds and taken over inverse squares, is 110 cm⁻¹.", "The lowest optical vibration's kinetic energy is 67% Sr and 32% O, and the highest one's 99% O.", "The structure's symmetry forbids piezoelectricity."]}, "run_times": {"this_property": ["r²SCAN DFPT Γ-point phonons, permittivity and Born charges with their ground state (16 atoms, 84 k-points, further k-points of its own for the field's response): 74 s on 16 vCPUs (Intel Xeon)."]}}